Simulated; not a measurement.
{"material": "amorphous B₂O₃ on Ga₂AsP", "family": "amorphous insulators on silicon, germanium and other cubic channels", "design": {"channel": "Ga2AsP", "host": "B", "guest": null, "share": 0.3, "nitrogen": 0}, "what": "one periodic stack of amorphous B₂O₃ and Ga₂AsP(001), with two interfaces", "formula": "Ga48As20B64O108P20", "method": "A stack is periodic, with two abrupt interfaces on Ga₂AsP(001), and has no native oxide, interlayer, hydrogen or fixed charge. Both of the channel's faces end in Ga. The insulator has just enough extra anions to take the electrons of the faces' cut bonds. The channel is an unstrained, ordered cell of eight atoms, and not a random alloy. The insulator was melted and quenched between the faces by the learned potential PET-MAD, with every mass set to 25 u, under restraints that keep the channel whole, its back bonds free of anions, the anions apart and the film unpolarised. Then r²SCAN relaxed it for up to about eight steps at one k-point, with the channel's inner planes held, and lined up the two sides by the potentials at their atoms. The insulator's edges are medians over 6 cells of the glass alone, which PET-MAD quenched and r²SCAN relaxed. They are from PBE0 with 1/ε∞ of exact exchange, in one snapshot of PET-MAD's zero-point and 300 K vibrations. The channel's edges are HSE06's at r²SCAN's lattice, with the valence edge raised as spin–orbit coupling raises r²SCAN's. The code is our DFT code, but for the channel's lattice and spin–orbit shift and the glass's ε∞, which are VASP's.", "check_against_measurements": {"summary": "This method failed its check, against internal photoemission from one group on 12 channels and photoemission from seven groups on silicon. Between channels, a change in the insulator's conduction edge over the channel's valence edge was 0.68 eV off (root mean square), where 0.5 was allowed and predicting no change gives 0.70. A change of insulator was 0.69 eV off for electrons, against 0.64, and 0.87 for holes, against 0.92. Without silica, both were about twice as far off as predicting no change. Against internal photoemission, the conduction edges of insulators other than silica lay 0.5 eV too low on silicon, on average, and 0.5 eV too high on germanium. Barriers for holes were 0.7 eV too high on average, and Al₂O₃'s and HfO₂'s on silicon 0.9 to 2.3 eV too high. Nine of the alloy channels weren't compared, SiGe among them. The channel's gap, which the barrier for electrons subtracts, is unchecked, as are the density, the permittivity and the bonds.", "properties": {}}, "caveats": ["The potential feels no long-range field, and it sets where the ions near the interface end up, and so the interface's dipole. Melting eight pairs again in r²SCAN moved their mean barriers by up to 0.7 eV, and the standard errors leave that out.", "A stack has a gap if r²SCAN gives it over 0.3 eV at its one k-point. The others are averaged in, and the mean is unsound if they are the majority.", "By our own rule, a cell is partly crystallised if its cations' strongest Bragg peak is over half a perfect crystal's. Glassy ones have 0.15 to 0.4 of it, and some lie between.", "The hybrid's gaps of these glasses can miss those of real films by about 2 eV either way. Silica's is 9.9 eV against a measured 8.9 (Afanas'ev and Stesmans, 2000)."], "this_stack": {"electron_barrier_ev": 4.343, "hole_barrier_ev": 4.225, "r2scan_gap_at_one_k_point_ev": 2.106}, "mean_of_all_stacks": {"electron_barrier_ev": 4.107, "hole_barrier_ev": 4.462, "percent_with_a_gap": 100.0}, "partly_crystallised": false, "strongest_bragg_peak_of_the_cations": 0.128, "mean_atom_of_the_channel_faces": {"bonds_to_insulator_anions": 1.938, "bonds_to_insulator_cations": 0.188, "bonds_along_the_face": 0.0, "share_with_under_four_bonds": 0.062}, "largest_force_left_ev_angstrom": 0.1, "quench_ps": 13.8, "structure_from_learned_potential": {"lattice_angstrom": [[11.115, 0.0, 0.0], [0.0, 11.115, 0.0], [0.0, 0.0, 36.414]], "sites_fractional": [["Ga", 0.0092, 0.9709, 0.3828], ["Ga", 0.2596, 0.2925, 0.3863], ["Ga", 0.9952, 0.4936, 0.3761], ["Ga", 0.2368, 0.7165, 0.3819], ["Ga", 0.4984, 0.9954, 0.3822], ["Ga", 0.7795, 0.2475, 0.3864], ["Ga", 0.5115, 0.4781, 0.3742], ["Ga", 0.7541, 0.7696, 0.3762], ["P", 0.1277, 0.3765, 0.3417], ["As", 0.366, 0.1324, 0.3486], ["P", 0.1319, 0.8594, 0.3431], ["As", 0.3837, 0.621, 0.3423], ["P", 0.6415, 0.3552, 0.3438], ["As", 0.8902, 0.1169, 0.3454], ["P", 0.6233, 0.8837, 0.341], ["As", 0.8677, 0.6248, 0.3417], ["Ga", 0.0065, 0.247, 0.3054], ["Ga", 0.2462, 0.0019, 0.3073], ["Ga", 0.0043, 0.749, 0.3044], ["Ga", 0.248, 0.5029, 0.3044], ["Ga", 0.5006, 0.2432, 0.3068], ["Ga", 0.7508, 0.0057, 0.3054], ["Ga", 0.506, 0.7532, 0.3047], ["Ga", 0.7424, 0.4948, 0.3046], ["P", 0.125, 0.125, 0.2671], ["As", 0.375, 0.375, 0.2671], ["P", 0.125, 0.625, 0.2671], ["As", 0.375, 0.875, 0.2671], ["P", 0.625, 0.125, 0.2671], ["As", 0.875, 0.375, 0.2671], ["P", 0.625, 0.625, 0.2671], ["As", 0.875, 0.875, 0.2671], ["Ga", 0.0044, 0.0, 0.2289], ["Ga", 0.2456, 0.25, 0.2289], ["Ga", 0.0044, 0.5, 0.2289], ["Ga", 0.2456, 0.75, 0.2289], ["Ga", 0.5044, 0.0, 0.2289], ["Ga", 0.7456, 0.25, 0.2289], ["Ga", 0.5044, 0.5, 0.2289], ["Ga", 0.7456, 0.75, 0.2289], ["P", 0.125, 0.375, 0.1908], ["As", 0.375, 0.125, 0.1908], ["P", 0.125, 0.875, 0.1908], ["As", 0.375, 0.625, 0.1908], ["P", 0.625, 0.375, 0.1908], ["As", 0.875, 0.125, 0.1908], ["P", 0.625, 0.875, 0.1908], ["As", 0.875, 0.625, 0.1908], ["Ga", 0.0044, 0.25, 0.1526], ["Ga", 0.2456, 0.0, 0.1526], ["Ga", 0.0044, 0.75, 0.1526], ["Ga", 0.2456, 0.5, 0.1526], ["Ga", 0.5044, 0.25, 0.1526], ["Ga", 0.7456, 0.0, 0.1526], ["Ga", 0.5044, 0.75, 0.1526], ["Ga", 0.7456, 0.5, 0.1526], ["P", 0.125, 0.125, 0.1145], ["As", 0.375, 0.375, 0.1145], ["P", 0.125, 0.625, 0.1145], ["As", 0.375, 0.875, 0.1145], ["P", 0.625, 0.125, 0.1145], ["As", 0.875, 0.375, 0.1145], ["P", 0.625, 0.625, 0.1145], ["As", 0.875, 0.875, 0.1145], ["Ga", 0.005, 0.9963, 0.0753], ["Ga", 0.2453, 0.248, 0.0781], ["Ga", 0.0029, 0.4985, 0.0754], ["Ga", 0.2456, 0.7499, 0.0764], ["Ga", 0.5058, 0.0011, 0.078], ["Ga", 0.7504, 0.2449, 0.0759], ["Ga", 0.5035, 0.5065, 0.0776], ["Ga", 0.7477, 0.7461, 0.0746], ["P", 0.1275, 0.3687, 0.0402], ["As", 0.3752, 0.1245, 0.041], ["P", 0.1219, 0.8651, 0.0369], ["As", 0.3736, 0.6234, 0.0384], ["P", 0.6238, 0.3794, 0.0403], ["As", 0.8789, 0.1205, 0.036], ["P", 0.6237, 0.8796, 0.04], ["As", 0.8817, 0.6232, 0.0321], ["Ga", 0.0329, 0.228, 0.0012], ["Ga", 0.2475, 0.9948, 0.0041], ["Ga", 0.0449, 0.7113, 0.9919], ["Ga", 0.243, 0.493, 0.0014], ["Ga", 0.4708, 0.2865, 0.008], ["Ga", 0.7384, 0.0006, 0.9994], ["Ga", 0.4801, 0.7778, 0.0056], ["Ga", 0.7704, 0.4649, 0.0021], ["B", 0.5534, 0.5389, 0.7121], ["B", 0.2261, 0.6333, 0.7737], ["O", 0.2973, 0.2838, 0.6106], ["B", 0.661, 0.1347, 0.6878], ["B", 0.481, 0.2759, 0.7985], ["B", 0.3964, 0.6565, 0.5287], ["B", 0.4005, 0.6549, 0.683], ["B", 0.9229, 0.8942, 0.9552], ["O", 0.841, 0.8722, 0.5753], ["B", 0.4172, 0.4854, 0.43], ["B", 0.1589, 0.0687, 0.7386], ["B", 0.821, 0.8496, 0.4315], ["B", 0.4405, 0.4792, 0.8229], ["O", 0.4312, 0.7556, 0.5475], ["O", 0.3523, 0.3795, 0.9815], ["O", 0.2518, 0.8728, 0.5602], ["B", 0.1013, 0.041, 0.801], ["O", 0.5274, 0.5305, 0.422], ["B", 0.4602, 0.3836, 0.8852], ["O", 0.2853, 0.9884, 0.4404], ["O", 0.445, 0.9384, 0.5777], ["O", 0.7793, 0.385, 0.9598], ["B", 0.1749, 0.0429, 0.4448], ["B", 0.8641, 0.3048, 0.9465], ["B", 0.1923, 0.1551, 0.9429], ["O", 0.175, 0.1286, 0.4723], ["B", 0.4003, 0.8686, 0.6865], ["O", 0.8325, 0.2266, 0.9191], ["B", 0.8744, 0.1412, 0.5844], ["B", 0.6732, 0.0994, 0.4364], ["O", 0.9957, 0.7963, 0.953], ["O", 0.3295, 0.6283, 0.7529], ["B", 0.9431, 0.8232, 0.589], ["O", 0.6742, 0.3234, 0.4891], ["O", 0.975, 0.523, 0.4333], ["B", 0.0437, 0.017, 0.9135], ["B", 0.1227, 0.7061, 0.826], ["B", 0.9191, 0.3653, 0.769], ["B", 0.6078, 0.0077, 0.9033], ["O", 0.048, 0.8271, 0.5688], ["O", 0.98, 0.0567, 0.7988], ["O", 0.1307, 0.5905, 0.3998], ["O", 0.527, 0.0603, 0.9271], ["O", 0.7793, 0.458, 0.5858], ["O", 0.0698, 0.0385, 0.6575], ["O", 0.1057, 0.7842, 0.854], ["B", 0.2671, 0.5922, 0.4764], ["O", 0.4034, 0.8514, 0.8478], ["B", 0.044, 0.5409, 0.7927], ["B", 0.3513, 0.3106, 0.5109], ["B", 0.0847, 0.3263, 0.6648], ["B", 0.3367, 0.2508, 0.5766], ["O", 0.6626, 0.4916, 0.704], ["O", 0.0279, 0.9518, 0.8826], ["B", 0.4371, 0.5961, 0.7683], ["B", 0.8064, 0.9577, 0.5507], ["O", 0.4211, 0.0654, 0.8346], ["O", 0.8447, 0.2588, 0.5904], ["O", 0.0846, 0.9807, 0.7228], ["B", 0.6177, 0.2614, 0.8518], ["B", 0.4101, 0.0454, 0.5932], ["B", 0.9064, 0.3841, 0.7017], ["O", 0.1377, 0.0968, 0.9149], ["O", 0.0393, 0.2445, 0.6402], ["B", 0.092, 0.5695, 0.4354], ["B", 0.5539, 0.1363, 0.955], ["O", 0.0235, 0.3528, 0.6964], ["O", 0.6349, 0.1166, 0.9819], ["O", 0.2786, 0.2339, 0.9353], ["O", 0.8499, 0.1062, 0.7507], ["O", 0.5848, 0.3885, 0.544], ["O", 0.5023, 0.7653, 0.9563], ["O", 0.8187, 0.079, 0.5569], ["B", 0.0349, 0.7096, 0.6375], ["B", 0.8151, 0.3545, 0.5691], ["B", 0.3163, 0.8822, 0.4242], ["O", 0.4591, 0.7616, 0.6906], ["B", 0.9032, 0.4195, 0.4374], ["O", 0.1506, 0.9744, 0.8283], ["B", 0.3747, 0.8548, 0.561], ["O", 0.2062, 0.6821, 0.5823], ["B", 0.6852, 0.5089, 0.604], ["B", 0.238, 0.3851, 0.622], ["B", 0.3706, 0.315, 0.945], ["O", 0.5861, 0.0949, 0.4102], ["O", 0.4611, 0.5524, 0.5308], ["O", 0.7291, 0.7707, 0.4259], ["O", 0.0689, 0.5975, 0.6252], ["O", 0.8688, 0.3806, 0.4699], ["O", 0.1772, 0.0895, 0.7746], ["O", 0.2558, 0.3165, 0.4877], ["O", 0.9426, 0.2601, 0.787], ["B", 0.0211, 0.1255, 0.6354], ["O", 0.417, 0.3791, 0.801], ["O", 0.377, 0.8629, 0.9119], ["B", 0.7711, 0.1308, 0.7243], ["O", 0.5363, 0.569, 0.7483], ["O", 0.5803, 0.1279, 0.6605], ["B", 0.1655, 0.7927, 0.5707], ["O", 0.1013, 0.7692, 0.6633], ["O", 0.3553, 0.8925, 0.9785], ["O", 0.5858, 0.551, 0.585], ["O", 0.1601, 0.1239, 0.98], ["O", 0.2122, 0.7194, 0.8002], ["O", 0.838, 0.3513, 0.5319], ["O", 0.8878, 0.8665, 0.3987], ["B", 0.7909, 0.3507, 0.4979], ["O", 0.9499, 0.4679, 0.7869], ["O", 0.4075, 0.0561, 0.6303], ["O", 0.149, 0.5975, 0.9777], ["O", 0.9653, 0.0039, 0.9422], ["O", 0.6816, 0.527, 0.6408], ["B", 0.2203, 0.7629, 0.6716], ["O", 0.0782, 0.0263, 0.4235], ["O", 0.956, 0.0839, 0.6062], ["O", 0.7877, 0.1387, 0.6858], ["O", 0.4657, 0.9721, 0.6874], ["O", 0.232, 0.4834, 0.5996], ["O", 0.1462, 0.5873, 0.4674], ["O", 0.4492, 0.4744, 0.8599], ["O", 0.2842, 0.6572, 0.67], ["O", 0.3809, 0.1375, 0.5704], ["O", 0.4058, 0.9563, 0.7859], ["O", 0.3469, 0.5245, 0.4573], ["B", 0.0959, 0.9056, 0.855], ["O", 0.8438, 0.9115, 0.4624], ["B", 0.7592, 0.1725, 0.8946], ["O", 0.7305, 0.2279, 0.8621], ["O", 0.5369, 0.2885, 0.8794], ["O", 0.4362, 0.1817, 0.7781], ["B", 0.4062, 0.9442, 0.8242], ["O", 0.0443, 0.6114, 0.8235], ["O", 0.6677, 0.0314, 0.4683], ["O", 0.244, 0.7835, 0.427], ["O", 0.4653, 0.3001, 0.496], ["O", 0.4868, 0.2414, 0.9588], ["O", 0.2979, 0.6597, 0.5058], ["O", 0.7476, 0.9251, 0.5196], ["O", 0.9776, 0.3, 0.9603], ["B", 0.4507, 0.8733, 0.882], ["B", 0.4118, 0.8417, 0.9471], ["O", 0.3804, 0.4009, 0.4021], ["O", 0.8145, 0.889, 0.9724], ["O", 0.6456, 0.1351, 0.726], ["O", 0.4003, 0.3957, 0.9172], ["O", 0.9381, 0.7669, 0.6224], ["B", 0.1673, 0.5866, 0.6031], ["O", 0.5692, 0.9105, 0.884], ["O", 0.186, 0.3871, 0.656], ["B", 0.7282, 0.4817, 0.6724], ["O", 0.1384, 0.5486, 0.7681], ["B", 0.4819, 0.0524, 0.6597], ["O", 0.3307, 0.3265, 0.5475], ["B", 0.1168, 0.0453, 0.6912], ["B", 0.7518, 0.9588, 0.4839], ["B", 0.2023, 0.2432, 0.4624], ["O", 0.7199, 0.056, 0.9], ["B", 0.573, 0.3361, 0.5101], ["O", 0.4155, 0.8726, 0.4026], ["B", 0.5433, 0.5005, 0.5538], ["O", 0.8596, 0.3702, 0.7362], ["O", 0.4447, 0.5876, 0.8061], ["B", 0.9223, 0.1429, 0.7783], ["O", 0.174, 0.2848, 0.428], ["O", 0.591, 0.2643, 0.8155], ["B", 0.421, 0.0776, 0.796], ["O", 0.7674, 0.1749, 0.4305], ["O", 0.882, 0.3762, 0.4023], ["O", 0.278, 0.8689, 0.6804], ["O", 0.4622, 0.5507, 0.6869], ["O", 0.8399, 0.4304, 0.6733], ["O", 0.1972, 0.1298, 0.7071]]}, "structure_after_r2scan": {"lattice_angstrom": [[11.115, 0.0, 0.0], [0.0, 11.115, 0.0], [0.0, 0.0, 36.414]], "sites_fractional": [["Ga", 0.0039, 0.9745, 0.3821], ["Ga", 0.2532, 0.293, 0.3847], ["Ga", 0.9951, 0.4904, 0.3745], ["Ga", 0.2161, 0.7105, 0.3818], ["Ga", 0.5004, 0.9953, 0.3816], ["Ga", 0.7808, 0.2659, 0.3878], ["Ga", 0.5021, 0.4808, 0.3773], ["Ga", 0.7521, 0.7684, 0.3751], ["P", 0.1271, 0.3783, 0.3396], ["As", 0.3644, 0.132, 0.3489], ["P", 0.1256, 0.8601, 0.3426], ["As", 0.3754, 0.6214, 0.3436], ["P", 0.637, 0.3631, 0.3458], ["As", 0.887, 0.1256, 0.3469], ["P", 0.6228, 0.8833, 0.34], ["As", 0.8667, 0.6236, 0.3412], ["Ga", 0.0049, 0.2463, 0.3049], ["Ga", 0.2461, 0.0012, 0.3072], ["Ga", 0.0019, 0.7476, 0.3039], ["Ga", 0.2487, 0.5042, 0.3035], ["Ga", 0.5007, 0.2436, 0.3075], ["Ga", 0.7516, 0.0078, 0.3058], ["Ga", 0.5032, 0.7511, 0.3051], ["Ga", 0.74, 0.4951, 0.3046], ["P", 0.125, 0.125, 0.2671], ["As", 0.375, 0.375, 0.2671], ["P", 0.125, 0.625, 0.2671], ["As", 0.375, 0.875, 0.2671], ["P", 0.625, 0.125, 0.2671], ["As", 0.875, 0.375, 0.2671], ["P", 0.625, 0.625, 0.2671], ["As", 0.875, 0.875, 0.2671], ["Ga", 0.0044, 0.0, 0.2289], ["Ga", 0.2456, 0.25, 0.2289], ["Ga", 0.0044, 0.5, 0.2289], ["Ga", 0.2456, 0.75, 0.2289], ["Ga", 0.5044, 0.0, 0.2289], ["Ga", 0.7456, 0.25, 0.2289], ["Ga", 0.5044, 0.5, 0.2289], ["Ga", 0.7456, 0.75, 0.2289], ["P", 0.125, 0.375, 0.1908], ["As", 0.375, 0.125, 0.1908], ["P", 0.125, 0.875, 0.1908], ["As", 0.375, 0.625, 0.1908], ["P", 0.625, 0.375, 0.1908], ["As", 0.875, 0.125, 0.1908], ["P", 0.625, 0.875, 0.1908], ["As", 0.875, 0.625, 0.1908], ["Ga", 0.0044, 0.25, 0.1526], ["Ga", 0.2456, 0.0, 0.1526], ["Ga", 0.0044, 0.75, 0.1526], ["Ga", 0.2456, 0.5, 0.1526], ["Ga", 0.5044, 0.25, 0.1526], ["Ga", 0.7456, 0.0, 0.1526], ["Ga", 0.5044, 0.75, 0.1526], ["Ga", 0.7456, 0.5, 0.1526], ["P", 0.125, 0.125, 0.1145], ["As", 0.375, 0.375, 0.1145], ["P", 0.125, 0.625, 0.1145], ["As", 0.375, 0.875, 0.1145], ["P", 0.625, 0.125, 0.1145], ["As", 0.875, 0.375, 0.1145], ["P", 0.625, 0.625, 0.1145], ["As", 0.875, 0.875, 0.1145], ["Ga", 0.0035, 0.9981, 0.0752], ["Ga", 0.2447, 0.2486, 0.0779], ["Ga", 0.0023, 0.4998, 0.0754], ["Ga", 0.2451, 0.7509, 0.0763], ["Ga", 0.5058, 0.0013, 0.0779], ["Ga", 0.7497, 0.2455, 0.076], ["Ga", 0.5032, 0.5074, 0.0777], ["Ga", 0.7476, 0.746, 0.0745], ["P", 0.127, 0.3709, 0.0401], ["As", 0.3765, 0.1263, 0.0407], ["P", 0.122, 0.8682, 0.0368], ["As", 0.3749, 0.6262, 0.0381], ["P", 0.6233, 0.38, 0.0407], ["As", 0.8782, 0.1235, 0.0353], ["P", 0.6247, 0.8808, 0.0395], ["As", 0.8819, 0.6245, 0.032], ["Ga", 0.0335, 0.2309, 0.0003], ["Ga", 0.2481, 0.9992, 0.0039], ["Ga", 0.0454, 0.7163, 0.9923], ["Ga", 0.2421, 0.4976, 0.0017], ["Ga", 0.4708, 0.2888, 0.008], ["Ga", 0.735, 0.0055, 0.9988], ["Ga", 0.4806, 0.7803, 0.0049], ["Ga", 0.7715, 0.4633, 0.0029], ["B", 0.5367, 0.5777, 0.7167], ["B", 0.2236, 0.6953, 0.7712], ["O", 0.2621, 0.3025, 0.6082], ["B", 0.6722, 0.1504, 0.6906], ["B", 0.4752, 0.317, 0.8008], ["B", 0.3779, 0.6885, 0.5241], ["B", 0.3883, 0.6878, 0.6834], ["B", 0.9232, 0.9018, 0.9567], ["O", 0.8201, 0.8888, 0.5729], ["B", 0.3915, 0.4973, 0.4302], ["B", 0.1122, 0.0994, 0.739], ["B", 0.8137, 0.8567, 0.4295], ["B", 0.4355, 0.518, 0.8262], ["O", 0.4142, 0.782, 0.5456], ["O", 0.3517, 0.3839, 0.9824], ["O", 0.2338, 0.8972, 0.5581], ["B", 0.0704, 0.0817, 0.804], ["O", 0.5021, 0.544, 0.4242], ["B", 0.4619, 0.4121, 0.8871], ["O", 0.2902, 0.9865, 0.4365], ["O", 0.4257, 0.9636, 0.5771], ["O", 0.7798, 0.3773, 0.962], ["B", 0.1794, 0.0387, 0.4421], ["B", 0.8655, 0.3041, 0.946], ["B", 0.1959, 0.1654, 0.9429], ["O", 0.1802, 0.129, 0.4681], ["B", 0.4157, 0.8965, 0.6706], ["O", 0.8326, 0.2324, 0.9171], ["B", 0.841, 0.1593, 0.5785], ["B", 0.6702, 0.113, 0.4342], ["O", 0.9952, 0.8036, 0.954], ["O", 0.3381, 0.7041, 0.7574], ["B", 0.9247, 0.8469, 0.5869], ["O", 0.6034, 0.3427, 0.4863], ["O", 0.9488, 0.5404, 0.4501], ["B", 0.0426, 0.0283, 0.9167], ["B", 0.07, 0.7578, 0.812], ["B", 0.9073, 0.3929, 0.7614], ["B", 0.6067, 0.0203, 0.9002], ["O", 0.0293, 0.8528, 0.5664], ["O", 0.9497, 0.1034, 0.806], ["O", 0.093, 0.5944, 0.404], ["O", 0.5281, 0.0779, 0.9235], ["O", 0.7212, 0.4649, 0.5843], ["O", 0.0081, 0.0659, 0.6594], ["O", 0.0278, 0.8278, 0.8394], ["B", 0.2491, 0.6314, 0.471], ["O", 0.3897, 0.885, 0.8477], ["B", 0.0424, 0.583, 0.7758], ["B", 0.2812, 0.3249, 0.5078], ["B", 0.0462, 0.3509, 0.6598], ["B", 0.2878, 0.2655, 0.5733], ["O", 0.6426, 0.5307, 0.705], ["O", 0.0155, 0.9614, 0.8868], ["B", 0.4347, 0.6484, 0.773], ["B", 0.785, 0.9685, 0.5467], ["O", 0.4457, 0.0942, 0.836], ["O", 0.8122, 0.2777, 0.5813], ["O", 0.0431, 0.0052, 0.7239], ["B", 0.6185, 0.2919, 0.8519], ["B", 0.4047, 0.0798, 0.5874], ["B", 0.8632, 0.3949, 0.6974], ["O", 0.1379, 0.1061, 0.9155], ["O", 0.0046, 0.2668, 0.6353], ["B", 0.0584, 0.5888, 0.4413], ["B", 0.5532, 0.1465, 0.9532], ["O", 0.9822, 0.38, 0.6903], ["O", 0.6287, 0.1187, 0.9809], ["O", 0.2804, 0.2451, 0.9342], ["O", 0.7832, 0.1501, 0.7696], ["O", 0.5144, 0.3933, 0.5433], ["O", 0.4998, 0.7695, 0.9552], ["O", 0.7931, 0.0914, 0.5508], ["B", 0.0297, 0.7476, 0.6338], ["B", 0.7641, 0.3733, 0.5631], ["B", 0.322, 0.878, 0.4217], ["O", 0.4602, 0.7889, 0.6827], ["B", 0.8704, 0.4523, 0.4402], ["O", 0.1227, 0.0183, 0.8315], ["B", 0.3565, 0.8804, 0.5592], ["O", 0.1849, 0.701, 0.5751], ["B", 0.6279, 0.5128, 0.6034], ["B", 0.2077, 0.4073, 0.6191], ["B", 0.3716, 0.3264, 0.9452], ["O", 0.5966, 0.1018, 0.4046], ["O", 0.4206, 0.5741, 0.5285], ["O", 0.7255, 0.773, 0.425], ["O", 0.0618, 0.6327, 0.624], ["O", 0.7788, 0.4182, 0.4612], ["O", 0.1368, 0.1217, 0.7743], ["O", 0.188, 0.3319, 0.4836], ["O", 0.9256, 0.303, 0.7865], ["B", 0.9753, 0.1494, 0.6334], ["O", 0.4122, 0.4203, 0.8036], ["O", 0.3744, 0.8736, 0.912], ["B", 0.7374, 0.1561, 0.736], ["O", 0.5317, 0.6124, 0.7528], ["O", 0.624, 0.1501, 0.657], ["B", 0.1463, 0.8159, 0.5666], ["O", 0.1063, 0.8198, 0.6531], ["O", 0.3555, 0.8967, 0.9786], ["O", 0.5258, 0.5524, 0.5857], ["O", 0.1676, 0.134, 0.9803], ["O", 0.1791, 0.779, 0.7952], ["O", 0.7736, 0.3842, 0.5256], ["O", 0.8818, 0.8694, 0.3968], ["B", 0.7192, 0.3818, 0.4924], ["O", 0.9712, 0.4945, 0.7639], ["O", 0.4635, 0.1262, 0.6169], ["O", 0.1478, 0.6016, 0.9779], ["O", 0.9724, 0.0137, 0.9472], ["O", 0.6274, 0.5324, 0.6404], ["B", 0.2239, 0.8056, 0.6627], ["O", 0.0785, 0.0144, 0.4234], ["O", 0.914, 0.1051, 0.6038], ["O", 0.7937, 0.1567, 0.701], ["O", 0.4937, 0.9892, 0.6676], ["O", 0.2144, 0.5074, 0.5973], ["O", 0.1255, 0.6321, 0.4688], ["O", 0.4485, 0.5071, 0.8631], ["O", 0.271, 0.6954, 0.6713], ["O", 0.3353, 0.1539, 0.5665], ["O", 0.3825, 0.0001, 0.788], ["O", 0.305, 0.5391, 0.4524], ["B", 0.0579, 0.9379, 0.8527], ["O", 0.8315, 0.928, 0.4587], ["B", 0.7585, 0.1839, 0.8918], ["O", 0.7283, 0.2452, 0.8603], ["O", 0.5438, 0.322, 0.8806], ["O", 0.425, 0.222, 0.7818], ["B", 0.4036, 0.9797, 0.8253], ["O", 0.0015, 0.6606, 0.8022], ["O", 0.6558, 0.0456, 0.466], ["O", 0.2474, 0.7803, 0.4251], ["O", 0.3963, 0.3139, 0.4936], ["O", 0.488, 0.2522, 0.9581], ["O", 0.3003, 0.7077, 0.4957], ["O", 0.7326, 0.9272, 0.5155], ["O", 0.9806, 0.299, 0.9586], ["B", 0.4444, 0.891, 0.8816], ["B", 0.4105, 0.8474, 0.9467], ["O", 0.3677, 0.4028, 0.4034], ["O", 0.8103, 0.896, 0.9707], ["O", 0.617, 0.1503, 0.7252], ["O", 0.3987, 0.4135, 0.9186], ["O", 0.9246, 0.7959, 0.621], ["B", 0.1519, 0.6125, 0.5995], ["O", 0.565, 0.9202, 0.8828], ["O", 0.1484, 0.4118, 0.6519], ["B", 0.6848, 0.4958, 0.6713], ["O", 0.1546, 0.5992, 0.7606], ["B", 0.5228, 0.0863, 0.6469], ["O", 0.2571, 0.3351, 0.5442], ["B", 0.0587, 0.0772, 0.6924], ["B", 0.7379, 0.9691, 0.4806], ["B", 0.171, 0.2455, 0.4572], ["O", 0.7188, 0.0667, 0.8953], ["B", 0.5038, 0.3487, 0.5082], ["O", 0.4243, 0.8677, 0.4018], ["B", 0.4865, 0.5093, 0.5531], ["O", 0.8263, 0.381, 0.7332], ["O", 0.4344, 0.6284, 0.8104], ["B", 0.8851, 0.1873, 0.7869], ["O", 0.1472, 0.2764, 0.4216], ["O", 0.5878, 0.3049, 0.816], ["B", 0.4198, 0.1154, 0.7986], ["O", 0.7616, 0.194, 0.4318], ["O", 0.885, 0.401, 0.4048], ["O", 0.295, 0.9074, 0.6625], ["O", 0.4361, 0.5827, 0.6947], ["O", 0.7862, 0.4265, 0.6697], ["O", 0.1356, 0.1663, 0.7071]]}, "definitions": "The barrier for holes is the channel's valence edge less the insulator's, and that for electrons is the insulator's conduction edge less the channel's. By our own rule, the glass's valence edge passes over one filled level for every 20 anions, which in oxides usually puts it 0.2 to 0.7 eV under the highest, and with nitrogen can put it further. Its conduction edge passes over up to as many empty levels that are spread over fewer than ten atoms.", "run_times": ["r²SCAN and HSE06 on the channel's crystal in our DFT code (8 atoms): 49 s on 16 vCPUs (AMD EPYC).", "melt, quench and vibrations of the glass with PET-MAD, 6 runs (130 atoms): 1,594 to 1,760 s each on 4 vCPUs (Intel Xeon).", "r²SCAN relaxation of the glass in our DFT code, 6 runs (130 atoms): 505 to 1,236 s each on 16 vCPUs (AMD EPYC, Intel Xeon).", "levels of the glass in our DFT code, once with HSE06 and twice with dielectric-dependent PBE0, 6 runs (130 atoms): 222 to 370 s each on 16 vCPUs (AMD EPYC, Intel Xeon).", "melt and quench of the insulator on the channel with PET-MAD, 10 runs (260 atoms): 599 to 1,691 s each on 16 vCPUs (AMD EPYC, Intel Xeon).", "r²SCAN relaxation of the stack in our DFT code, 10 runs (260 atoms): 242 to 587 s each on 16 vCPUs (AMD EPYC, Intel Xeon)."]}